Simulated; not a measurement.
{"formula": "YSiTe3", "space_group": "P-31m", "property": "band gap under pressure", "method": {"name": "r²SCAN+rVV10, from cells of slightly less and more volume with the shape and atoms relaxed, at 0 K", "program": "dft", "known_error": "In our tests of r²SCAN on nine mostly stiff crystals without moments, the gap's dE/d ln V was on average 1.0 eV from the measured one and its dE/dP 7 meV per GPa, though a soft crystal's error per GPa can be many times that."}, "notes": ["Its molecules, chains or layers are only weakly bound to one another, so the modulus, and any slope per GPa, is rough.", "The slopes leave out spin–orbit coupling, which can change them.", "The remaining notes are on the crystal's structure and ground state.", "Without spin–orbit coupling, a narrow gap in r²SCAN+rVV10 of a compound of Sb, Te, Hg or Tl can be too wide as well as too narrow.", "With spin–orbit coupling a gap in r²SCAN+rVV10 is usually too narrow, so it needn't be nearer the real one than the gap without."], "caution": "Some of these results are doubtful; see the notes after them.", "structure": {"cell": {"a": 7.253, "c": 7.291}, "sites": [["Y", "2c", "1/3", "2/3", 0], ["Si", "2e", 0, 0, 0.1581], ["Te", "6k", 0.3307, 0, 0.2649]], "relaxed_in": "r²SCAN+rVV10", "starting_structure": "a guess, made by putting other elements into another crystal's structure, and relaxing or resizing it with learned potentials"}, "values": {"gap_slope_with_pressure_meV_per_GPa": null, "gap_slope_with_log_volume_eV": null, "least_direct_gap_slope_with_log_volume_eV": 1.57, "hydrostatic_bulk_modulus_GPa": 20.3}, "ground_state": {"method": "r²SCAN+rVV10", "program": "dft", "energy_above_hull_meV_per_atom": 7, "band_gap_eV": 1.12, "band_gap_with_spin_orbit_eV": 0.87, "magnetic_order": "none"}, "notes_on_the_results": {"notes": ["With 2% less and more volume (steps of 0.02 in ln V), and the shape and atoms relaxed, the pressure changes by +0.44 and −0.37 GPa, which is a bulk modulus of 20.3 GPa. Each 1% of volume changes a by 0.17% and c by 0.66%.", "The r²SCAN+rVV10 gap changes by −95 meV when squeezed and by +48 meV when stretched. Those make no single slope. The squeezed side alone gives a dE/d ln V of 4.77 eV and the stretched side 2.41, and neither counts as a result.", "The least direct gap changes by −32 meV when squeezed and by +31 meV when stretched, so its dE/d ln V is 1.57 eV and its dE/dP is −77.0 meV per GPa.", "The remaining notes are on the crystal's structure and ground state.", "The crystal lies 7 meV per atom above another structure of this formula, one from our own calculations in space group P-1."]}, "run_times": {"this_property": ["r²SCAN+rVV10 relaxation in a fixed cell, 5 runs (10 atoms, 5×5×5 k-mesh): from 7 s (1 step) to 16 s (5 steps) on 16 vCPUs (AMD EPYC), summing to 56 s.", "r²SCAN+rVV10 single point with band energies, 3 runs (10 atoms, bands at 16 k-points): from 12 s to 14 s (both of those: 4×4×4 k-mesh) on 4 vCPUs (AMD EPYC), summing to 39 s.", "Together these used 18 vCPU-minutes."]}}